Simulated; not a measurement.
{"formula": "K3NpV2S6", "space_group": "C2/m", "property": "relaxed structure and formation energy", "method": {"name": "r²SCAN", "program": "dft", "known_error": "On compounds of Pa to Cm in our tests, with or without rVV10, it missed over 50 measured formation enthalpies by 0.07 to 0.08 eV per atom and 147 volumes by 2.2% on average."}, "notes": ["A learned potential took the relaxation's first steps, and DFT finished it. No distortion of lower symmetry was looked for, except any that an order of spins or orbitals brings, so the crystal may be unstable against one.", "The values with spin–orbit coupling rest on a further run, with no atom moved and the spins started along c. All the others leave it out. With Pa to Cm we haven't tested the coupling's effect on the formation energy against measurement, and it can differ much between functionals and between programs.", "The hull is built from a list of measured and predicted phases of these elements, in the same method. Most of those were relaxed by a learned potential and then loosely by DFT, which in a few left the potential's cell as it was.", "In our tests the cohesive energies of 22 transition metals missed by 0.4 eV per atom on average, and a compound carries its elements' errors in proportion.", "In our tests the cohesive energies of Th to Cm missed by up to 1 eV per atom.", "The states at the Fermi level are averaged over about 0.1 eV.", "A label such as K1 counts that element's sites, in the structure's order.", "The formation energy is relative to bcc K, α-Np, bcc V and orthorhombic S₈.", "Our list of phases has no other structure of this formula, so none was compared.", "A partly filled 5f shell has several states in r²SCAN, and a calculation can end in one that is up to 0.1 eV per atom above the lowest, with another gap and another ranking of the magnetic orders.", "The moments on neptunium are the spins alone, without the orbital moment, which opposes the spin and is usually as large or larger. The real moments on neptunium, and their order, may be quite different, or they may vanish.", "Neptunium has no stable isotope, so this crystal is radioactive.", "Without a U, r²SCAN can turn an insulating sulfide or selenide with moments into a metal, as r²SCAN did GaV₄S₈ in our tests, though most such metals had no gap in HSE06 either.", "r²SCAN can give a metal moments that are too large, or that the real one lacks, and can choose the wrong order."], "caution": "Some of these results are doubtful; see the notes after them.", "values": {"formation_energy_eV_per_atom": -1.554, "energy_above_hull_meV_per_atom": 22, "cohesive_energy_eV_per_atom": 4.39, "band_gap_eV": 0.0, "states_at_fermi_level_per_eV_per_atom": 0.57, "unenhanced_sommerfeld_coefficient_mJ_per_K2_per_mol_of_atoms": 1.35, "density_g_per_cm3": 3.95, "volume_Å3_per_atom": 22.72, "magnetic_order": "ferromagnetic", "kind_of_order_is_decided_in_this_method": false, "net_moment_μB_per_formula_unit": 8.0, "formation_energy_with_spin_orbit_eV_per_atom": -1.55, "band_gap_with_spin_orbit_eV": 0.0, "states_at_fermi_level_with_spin_orbit_per_eV_per_atom": 0.57, "dimensions_of_bonding": 3, "is_polar": false, "nearest_neighbours_Å": {"V–S": 2.54, "Np–S": 2.7, "K–S": 3.06}, "neighbours": {"K1": "6 S (2 at 3.06 and 4 at 3.19 Å)", "K2": "6 S (2 at 3.07, 2 at 3.18 and 2 at 3.20 Å)", "Np": "6 S at 2.70 Å [NpS₆ octahedron, angles 83 to 97°]", "V": "6 S at 2.54 Å [VS₆ octahedron, angles 82 to 94°]", "S1": "2 V at 2.54 Å, 1 Np at 2.70 Å and 3 K (1 at 3.06 and 2 at 3.18 Å)", "S2": "2 V at 2.54 Å, 1 Np at 2.70 Å and 3 K (1 at 3.07, 1 at 3.19 and 1 at 3.20 Å)"}, "shortest_distances_of_other_pairs_Å": {"K–K": 3.75, "V–V": 3.81, "Np–V": 3.81}, "lowest_mixture_of_other_formulas": [{"formula": "K2VS3", "space_group": "P-1", "share_of_atoms": 0.5, "formation_energy_eV_per_atom": -1.39, "structure_is_by_analogy": true}, {"formula": "KNpS2", "space_group": "R-3m", "share_of_atoms": 0.333, "formation_energy_eV_per_atom": -1.984, "structure_is_from": "Alexandria"}, {"formula": "VS", "space_group": "P6_3/mmc", "share_of_atoms": 0.167, "formation_energy_eV_per_atom": -1.319, "structure_is_from": "the Materials Project"}], "energy_above_that_mixture_meV_per_atom": 22}, "structure": {"cell": {"a": 6.599, "b": 11.43, "c": 7.559, "beta": 107}, "sites": [["K", "2a", 0, 0, 0], ["K", "4g", 0, 0.3362, 0], ["Np", "2d", 0, 0.5, 0.5], ["V", "4h", 0, 0.1669, 0.5], ["S", "4i", 0.2094, 0, 0.6885], ["S", "8j", 0.2401, 0.3233, 0.6895]], "relaxed_in": "r²SCAN", "before_relaxation": {"source": "a calculated one from the Alexandria database", "space_group": "C2/m", "cell": {"a": 6.543, "b": 11.326, "c": 7.609, "beta": 106.7}, "sites": [["K", "2a", 0, 0, 0], ["K", "4g", 0, 0.3365, 0], ["Np", "2d", 0, 0.5, 0.5], ["V", "4h", 0, 0.1669, 0.5], ["S", "4i", 0.2066, 0, 0.6871], ["S", "8j", 0.2408, 0.3221, 0.688]]}}, "notes_on_the_results": {"notes": ["Through its 6 S, Np shares edges with 6 V. Through its 6 S, V shares edges with 3 Np and 3 V. That count leaves out K.", "The magnetic order is undecided, since the lowest states are too close to rank with confidence.", "Its Fermi level lies about 0.1 eV below a gap of about 0.7 eV, with 1 hole between them for every 12 atoms. r²SCAN puts the filled 5f levels of neptunium too high and the empty ones too low, which can close a gap, and then makes its magnetic order unreliable."]}, "run_times": {"relaxation_and_ground_state": ["The learned potential PET-OMat, first guess at the structure, which DFT may not use (12 atoms): 10 s on 4 vCPUs (AMD EPYC).", "r²SCAN single point (12 atoms, 36 k-points, spin-polarised): 31 s on 4 vCPUs (Intel Xeon).", "r²SCAN single point, 20 runs (spin-polarised): from 21 s (12 atoms, 108 k-points, light settings) to 3.7 min (24 atoms, 192 k-points) on 16 vCPUs (Intel Xeon), summing to 28 min.", "r²SCAN relaxation (12 atoms, 180 k-points, spin-polarised, 5 steps): 2.0 min on 16 vCPUs (Intel Xeon).", "r²SCAN single point with band energies, 2 runs (12 atoms, 384 k-points, spin-polarised): 45 s (bands at 18 k-points) and 1.9 min (bands at 227 k-points) on 16 vCPUs.", "r²SCAN single point with density of states (12 atoms, 80 k-points, 640-point k-mesh for the density of states, spin-polarised): 43 s on 16 vCPUs (Intel Xeon).", "r²SCAN+SOC single point with density of states (12 atoms, 80 k-points, 640-point k-mesh for the density of states): 5.8 min on 16 vCPUs (Intel Xeon).", "Together these used 11 vCPU-hours."]}}